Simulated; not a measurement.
{"formula": "Zn3In2S6", "space_group": "P3m1", "property": "relaxed structure and ground state", "method": {"name": "PBE", "program": "VASP 6.6.1", "in_general": "The crystal is relaxed with density functional theory in VASP, a plane-wave PAW code, using PBE, a GGA functional, with spin. DFT starts from a learned potential's guess (PET-MAD or PET-OMat) where that lies near the starting structure, and from the starting structure too where the guess goes far. A few collinear magnetic orders are tried wherever a moment survives, and the relaxation keeps the starting symmetry unless such an order lowers it. All this is at 0 K, for perfectly ordered crystals, without zero-point energy, spin–orbit coupling, a Hubbard U or long-range dispersion forces. VASP gives the energies, forces and stresses, and our own optimiser moves the atoms and the cell, with the stress corrected for the finite cutoff."}, "structure": {"cell": {"a": 3.914, "c": 18.476}, "sites": [["Zn", "1a", 0, 0, 0], ["Zn", "1a", 0, 0, 0.424], ["Zn", "1b", "1/3", "2/3", 0.5916], ["In", "1b", "1/3", "2/3", 0.1838], ["In", "1c", "2/3", "1/3", 0.7973], ["S", "1a", 0, 0, 0.2394], ["S", "1a", 0, 0, 0.5583], ["S", "1a", 0, 0, 0.8771], ["S", "1b", "1/3", "2/3", 0.0462], ["S", "1b", "1/3", "2/3", 0.3872], ["S", "1b", "1/3", "2/3", 0.7258]], "relaxed_in": "PBE", "starting_structure": "a calculated one from the Materials Project", "before_relaxation": {"space_group": "P3m1", "cell": {"a": 3.906, "c": 18.784}, "sites": [["Zn", "1a", 0, 0, 0], ["Zn", "1a", 0, 0, 0.4266], ["Zn", "1b", "1/3", "2/3", 0.5981], ["In", "1b", "1/3", "2/3", 0.1764], ["In", "1c", "2/3", "1/3", 0.8028], ["S", "1a", 0, 0, 0.2313], ["S", "1a", 0, 0, 0.5636], ["S", "1a", 0, 0, 0.8804], ["S", "1b", "1/3", "2/3", 0.0429], ["S", "1b", "1/3", "2/3", 0.3894], ["S", "1b", "1/3", "2/3", 0.7323]]}}, "values": {"volume_Å3_per_atom": 22.28, "density_g_per_cm3": 4.19, "formation_energy_eV_per_atom": -0.635, "band_gap_eV": 0.0, "magnetic_order": "none"}, "notes_on_the_results": {"notes": ["Relaxed Zn₃In₂S₆: space group P3m1, 11 atoms in the primitive cell, 22.28 Å³ per atom, 4.19 g/cm³", "Neighbours: Zn1, Zn2 and Zn3 have 4 S at 2.27 to 2.48 Å [ZnS₄ tetrahedron, angles 105 to 113°]. In1 has 4 S (3 at 2.48 and 1 at 2.54 Å) [InS₄ tetrahedron, angles 104 to 114°]. In2 has 6 S (3 at 2.62 and 3 at 2.70 Å) [InS₆ octahedron, angles 85 to 97°]. S1 has 3 In at 2.48 Å. S2 has 4 Zn (3 at 2.34 and 1 at 2.48 Å). S3 and S6 have 1 Zn at 2.27 to 2.48 Å and 3 In at 2.62 to 2.70 Å. S4 has 3 Zn at 2.42 Å and 1 In at 2.54 Å. S5 has 3 Zn at 2.36 Å. The shortest Zn–Zn distance is 3.83 Å and In–In 3.91 Å.", "The strongest bonds, judged by their lengths, form layers, and the shortest contact between those is Zn–S at 3.41 Å.", "DFT ends in this structure both from the starting structure and from a learned potential's guess.", "Formation energy: −0.635 eV per atom, from hcp Zn (space group P6_3/mmc), tetragonal In (space group I4/mmm) and orthorhombic S₈ (space group Fddd).", "Magnetism: no moments. No lower state came from starting with parallel spins.", "Band gap (PBE): none, or under 0.05 eV, as the valence and conduction bands touch or nearly do. The density of states at the Fermi level, averaged over about 0.1 eV, is under 0.02 per eV per atom."]}, "run_times": {"this_calculation": ["VASP, PBE single point, 4 runs (11 atoms, light settings): from 38 s (25 k-points, spin-polarised) to 90 s (144 k-points, spin-polarised) on 16 vCPUs, summing to 3.5 min.", "The learned potential PET-OMat, finite-difference Hessian to precondition DFT's relaxation, 3 runs (11 atoms): 7 to 9 s each on 4 vCPUs (AMD EPYC), summing to 25 s.", "VASP, PBE relaxation, 3 runs (11 atoms): from 98 s (144 k-points, 3 steps) to 2.1 min (225 k-points, 2 steps) on 16 vCPUs (Intel Xeon), summing to 5.5 min.", "VASP, PBE single point with band energies (11 atoms, 225 k-points, bands at 275 k-points): 4.5 min on 16 vCPUs (Intel Xeon).", "Together these used 3.6 vCPU-hours."]}}